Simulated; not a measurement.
{"formula": "Ti2O3F", "space_group": "Pmn2_1", "property": "magnetic moments under pressure", "method": {"name": "r²SCAN+U (U = 1.4 eV on Ti), from cells of slightly less and more volume with the shape and atoms relaxed, at 0 K", "program": "dft", "known_error": "In our tests of r²SCAN on three strongly magnetic metals, the net moment's fall with pressure was within 12% of the measured one in two of them, but three times too small in YFe₂, and in 29 crystals whose d ln m/d ln V was 1 or more, another meta-GGA found no magnetic order in half, and typically differed by a factor of two in the rest."}, "notes": ["The remaining notes are on the crystal's structure and ground state.", "r²SCAN+U can choose the wrong magnetic order, or give one to a crystal that really has none.", "A U can give moments to a compound with one d electron that really has none, as it does the metal SrVO₃, and VO₂, whose ions really pair."], "caution": "Some of these results are doubtful; see the notes after them.", "structure": {"cell": {"a": 2.98, "b": 9.37, "c": 4.715}, "sites": [["Ti", "2a", 0, 0.1152, 0], ["Ti", "2a", 0, 0.6148, 0.0655], ["O", "2a", 0, 0.482, 0.7513], ["O", "2a", 0, 0.7767, 0.3349], ["O", "2a", 0, 0.9709, 0.7276], ["F", "2a", 0, 0.2726, 0.3399]], "relaxed_in": "r²SCAN+U (U = 1.4 eV on Ti)", "starting_structure": "a calculated one, made by putting other elements into a structure from the Materials Project or the Crystallography Open Database and relaxing it with the learned potential PET-OMat"}, "values": {"log_moment_slope_with_log_volume": 0.26, "hydrostatic_bulk_modulus_GPa": 179}, "ground_state": {"method": "r²SCAN+U", "program": "dft", "energy_above_hull_meV_per_atom": 25, "magnetic_order": "ferromagnetic"}, "notes_on_the_results": {"notes": ["With 2% less and more volume (steps of 0.02 in ln V), and the shape and atoms relaxed, in the same magnetic order, the pressure changes by +3.78 and −3.38 GPa, which is a bulk modulus of 179 GPa. Each 1% of volume changes a by 0.27%, b by 0.38% and c by 0.35%.", "The integral of the spin density's size, which is 0.19 μB per atom, changes by −0.53% when squeezed and by +0.53% when stretched, so d ln m/d ln V is 0.26. The net moment doesn't change.", "Its elastic constants didn't settle whether the structure is mechanically stable, and these results are for it with its symmetry kept.", "The remaining notes are on the crystal's structure and ground state.", "The crystal comes out as a metal with its U, which suits insulators: a U favours moments, and an order of charges or orbitals that would open a gap can be missed."]}, "run_times": {"this_property": ["r²SCAN+U relaxation in a fixed cell, 6 runs (12 atoms, 672 k-points, spin-polarised): from 52 s (4 steps) to 2.4 min (6 steps) on 16 vCPUs (Intel Xeon), summing to 9.2 min."]}}